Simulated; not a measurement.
{"formula": "GeSb4S7", "space_group": "P2_1/m", "property": "lattice thermal conductivity", "of": {"temperature_K": 300}, "method": {"name": "the phonons' Boltzmann equation with three-phonon, four-phonon and isotope scattering, and wave-like tunnelling between branches, on forces from r²SCAN+rVV10", "program": "The DFT code, phono3py 4.13 and FourPhonon 1.3, with our own scripts for the force constants", "known_error": "In our test of r²SCAN+rVV10 near 300 K on 14 crystals of layers or chains, and none of molecules, it was typically a factor of 1.4 from the measured value, and mostly too high."}, "notes": ["The crystal is taken as perfectly ordered, and any mixing of its elements on one kind of site, as in a solid solution, would usually lower the conductivity, and greatly if their masses differ widely.", "The conductivity is a mean over directions, for the perfect lattice as it is at 0 K, whether or not that survives to this temperature.", "The force constants were fitted to the forces in 70 randomly displaced supercells, with Born charges found by perturbation theory with r²SCAN.", "The strongest bonds set the cubic forces' share, which says little of a loosely held atom.", "The carriers' medians are weighted by the heat that each mode carries, and that of the free path needn't be the product of the other two. These medians follow whichever modes still carry the heat, so more scattering can raise them.", "Branches are counted from the lowest at each wavevector.", "The phonons' mesh has 225 wavevectors, and a listed mode's share of the heat is that of all its equivalent wavevectors together. The modes nearest Γ also stand for the longer waves that the mesh misses, so their shares, and those of the lowest frequencies, depend on the mesh.", "Tunnelling between branches is in the conductivity, and is left out of the shares of the heat and of the medians.", "An element's sites are numbered in the order in which the structure lists them.", "Wavevectors q are in the reciprocal axes of the conventional cell.", "The values leave out spin–orbit coupling.", "The remaining notes are on the crystal's structure and ground state.", "The gap in r²SCAN+rVV10 is typically 20 to 30% too narrow, by our tests."], "caution": "Some of these results are doubtful; see the notes after them.", "values": {"conductivity_W_per_m_K": 1.4, "conductivity_by_axis_W_per_m_K": {"a": null, "b": 2.9, "c": null}, "principal_conductivities_W_per_m_K": [null, null, 2.9], "isotopically_pure_conductivity_W_per_m_K": 1.4, "conductivity_in_100_nm_grains_W_per_m_K": 1.2, "frequency_below_which_heat_is_carried_in_100_nm_grains_cm-1": {"50%": 41, "90%": 111}, "percent_of_heat_by_the_lowest_three_branches_in_100_nm_grains": 40, "lattice_thermal_diffusivity_mm2_per_s": 0.88, "isochoric_heat_capacity_MJ_per_m3_K": 1.59, "heat_carriers": {"median_free_path_nm": 14, "median_speed_km_per_s": 1.7, "median_lifetime_ps": 8.3, "percent_of_heat_capacity_that_carries_half_the_heat": 1.3}, "frequency_below_which_heat_is_carried_cm-1": {"50%": 34, "90%": 100}, "percent_of_heat_by_frequency_cm-1": {"0 to 20": 24, "20 to 40": 34, "40 to 60": 17, "60 to 80": 10, "80 to 100": 5, "100 to 120": 3, "120 to 140": 1, "140 to 160": 2, "over 160": 4}, "percent_of_heat_by_branch": {"1": 17, "2": 19, "3": 12, "4": 8, "5": 7, "6": 3, "7 to 72": 34}, "modes_that_carry_the_most_heat": [{"branch": 3, "at": "q = (0, 1/15, 0)", "equivalent_wavevectors": 2, "frequency_cm-1": 26, "speed_km_per_s": 4.3, "lifetime_ps": 29, "percent_of_heat": 4.6}, {"branch": 2, "at": "q = (1/5, 0, 0)", "equivalent_wavevectors": 2, "frequency_cm-1": 14, "speed_km_per_s": 2.2, "lifetime_ps": 61, "percent_of_heat": 2.6}, {"branch": 2, "at": "q = (0, 1/15, 0)", "equivalent_wavevectors": 2, "frequency_cm-1": 14, "speed_km_per_s": 2.7, "lifetime_ps": 42, "percent_of_heat": 2.6}, {"branch": 3, "at": "q = (1/5, 0, 0)", "equivalent_wavevectors": 2, "frequency_cm-1": 19, "speed_km_per_s": 3.0, "lifetime_ps": 22, "percent_of_heat": 1.8}, {"branch": 1, "at": "q = (0, 1/15, 1/3)", "equivalent_wavevectors": 4, "frequency_cm-1": 18, "speed_km_per_s": 1.9, "lifetime_ps": 24, "percent_of_heat": 1.8}, {"branch": 5, "at": "q = (0, 1/15, 1/3)", "equivalent_wavevectors": 4, "frequency_cm-1": 30, "speed_km_per_s": 2.9, "lifetime_ps": 11, "percent_of_heat": 1.8}, {"branch": 2, "at": "q = (1/5, 0, −1/3)", "equivalent_wavevectors": 2, "frequency_cm-1": 18, "speed_km_per_s": 1.9, "lifetime_ps": 35, "percent_of_heat": 1.6}, {"branch": 1, "at": "q = (1/5, 0, 0)", "equivalent_wavevectors": 2, "frequency_cm-1": 9, "speed_km_per_s": 1.6, "lifetime_ps": 66, "percent_of_heat": 1.6}], "heat_capacity_weighted_anharmonic_linewidth_percent_of_frequency": 5.9, "cubic_forces_at_classical_thermal_displacements_percent_of_harmonic": 17, "four_phonon_percent_of_heat_carrying_phonons_scattering": 13, "tunnelling_percent_of_conductivity": 20}, "structure": {"cell": {"a": 11.343, "b": 3.814, "c": 13.97, "beta": 104.97}, "sites": [["Ge", "2e", 0.1377, 0.25, 0.2924], ["Sb", "2e", 0.4245, 0.25, 0.8759], ["Sb", "2e", 0.555, 0.25, 0.613], ["Sb", "2e", 0.8378, 0.25, 0.0272], ["Sb", "2e", 0.8479, 0.25, 0.4515], ["S", "2e", 0.0099, 0.25, 0.6088], ["S", "2e", 0.026, 0.25, 0.8923], ["S", "2e", 0.261, 0.25, 0.4617], ["S", "2e", 0.3926, 0.25, 0.0434], ["S", "2e", 0.5409, 0.25, 0.3172], ["S", "2e", 0.7386, 0.25, 0.7524], ["S", "2e", 0.7467, 0.25, 0.1744]], "relaxed_in": "r²SCAN+rVV10", "starting_structure": "a guess, made by putting other elements into another crystal's structure, and relaxing or resizing it with learned potentials"}, "ground_state": {"method": "r²SCAN+rVV10", "program": "dft", "energy_above_hull_meV_per_atom": 25, "magnetic_order": "none"}, "notes_on_the_results": {"notes": ["The direction of the lowest principal value lies 9° from the normal to a and b.", "The lowest value by direction isn't settled, since much of it is tunnelling between modes, which this method overestimates across weakly bound layers or chains. So only the highest counts as a value. The middle principal value, 0.85, may be too high, since 29% of it is tunnelling between modes, which this method overestimates across weakly bound chains or molecules.", "The conductivity would be 15% higher without four-phonon scattering, and 2% lower in the relaxation-time approximation.", "Our own correction for the longest sound waves, which phono3py's mesh samples poorly, gives 11% of the conductivity.", "The grains' walls are taken to scatter every phonon. The conductivity in grains includes 0.28 W/(m K) of tunnelling, which was calculated again with the walls' scattering added to the modes' widths.", "Tunnelling isn't calculated again for the mean values without four-phonon scattering and with one isotope of each element, but is held at 0.28 W/(m K).", "By the fitted force constants, the lowest optical mode at Γ is 23 cm⁻¹, moving the atoms mostly along b, with 69% of its kinetic energy on Sb (30% on Sb1 and 17% on Sb4) and 22% on S; and the lowest mode of the waves that double the cell, at q = (0, 0, 1/2), is 16 cm⁻¹, moving the atoms mostly along b, with 55% of its kinetic energy on Sb (31% on Sb4 and 23% on Sb2), 27% on S and 18% on Ge. Under 40 cm⁻¹ the fit can be off by tens of cm⁻¹, and can hide a weak instability. A mode can be low because its atoms are heavy, so these shares needn't show which atom is held most loosely.", "At 300 K its phonons are strongly damped. Heat then also shifts their frequencies, which is left out, and can change the value by a third or more.", "In its harmonic spectrum, by frozen waves, a mode at Γ or on the zone's boundary is too soft, beside the calculation's noise, to be sure of its frequency or that it's real.", "The remaining notes are on the crystal's structure and ground state.", "Learned potentials relaxed some other structures of this formula and put them higher, and DFT didn't calculate them, so one may still be lower."]}, "run_times": {"this_property": ["Drawing of randomly displaced supercells: 2 s on 4 vCPUs (AMD EPYC).", "r²SCAN+rVV10 single point, 74 runs: from 14 s (72 atoms, 5 k-points) to 71 s (120 atoms, 2×2×2 k-mesh) on 16 vCPUs, summing to 37 min.", "r²SCAN DFPT permittivity and Born charges with their ground state (24 atoms, 42 k-points, further k-points of its own for the field's response): 2.0 min on 16 vCPUs (AMD EPYC).", "phono3py and FourPhonon, phonon Boltzmann transport with three-phonon scattering and randomly sampled four-phonon processes, after a fit of force constants to given forces (24 atoms, 225 three-phonon q-points): 9.9 min on 16 vCPUs (AMD EPYC).", "Together these used 13 vCPU-hours."]}}